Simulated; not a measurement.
{"step": "WOF4* + H* → WOF3* + HF*", "face": "W(110)", "about": "Part of a network of reactions for the thermal atomic layer deposition of W on itself. The slab was cut from the crystal at rev-vdW-DF2's lattice (a = 3.172 Å), and is 6.7 Å thick, with its lowest 50% of atoms held. In rev-vdW-DF2's tests of this slab with Cl, CO and an adatom, a finer k-mesh than the energies' moved an energy of adsorption by up to 0.04 eV (2.1%), a wider cell (where the site was the same) by 0.010 eV (0.5%), and more held layers by 0.02 eV (0.8%), where the percentages are of those energies' mean size.", "method": "Plane-wave PAW DFT in our DFT code. rev-vdW-DF2 made the structures and vibrations, from starts that learned potentials proposed, and r²SCAN+rVV10, optB88-vdW and RPBE are single points on those structures. optB88-vdW is close kin to rev-vdW-DF2, so their agreement shows little, and RPBE has no dispersion, so it binds large fragments too weakly. A star marks what is adsorbed. Each fragment is alone in its cell on a clean face, where a film that grows is crowded and rough. Energies are electronic, with no zero-point energy unless they say so. The slab is W64, with its lowest 32 atoms held, in a cell of 1.14 nm² by 25 Å, with a dipole correction. Its k-mesh is 3×3 for structures and 3×3 for energies, which are extrapolated from a Gaussian smearing of 0.2 eV. Each energy had a search for lower electronic states. rev-vdW-DF2's also tested for a magnet, and the other methods have spin only where it found one. Wavenumbers are with the slab held still, so by the reduced mass the stretch of a bond to one of its atoms is too low, by up to about half where that atom is much the lighter. Reactants and products are each at their lowest found, and apart, from runs that aren't among those timed here. For a metal complex that any cycle doses, a whole silane, H2, O2, O3 and N2O, that is only among the forms in which it lands from the gas. Atoms count as bonded within 1.22 times the sum of their covalent radii plus 0.1 Å, and hollows of different stacking aren't told apart.", "search": "The learned potential PET-MAD began 36 scans and 80 guesses with the bonds half made, and refined the lowest, which it also tried at 24 other places. Another learned potential climbed from 32 copies of the lowest tops. DFT tried 2 of the lowest paths, and a lower one may exist. Moves between sites and conformers are taken to be faster than the step. One calculator jumped between all these structures, which is the likely cause of any warning on its trajectory's energy.", "known_errors": ["Against 15 barriers of small molecules on Ru, Rh, Ir and NiAl, derived from measurements (three are those of functionals that match molecular beams, one of them RPBE), the mean absolute error was 0.41 eV (46% of the mean size) in rev-vdW-DF2, 0.50 (55%) in r²SCAN+rVV10, 0.35 (39%) in optB88-vdW and 0.16 (18%) in RPBE. On average rev-vdW-DF2 put the 7 from the gas 0.56 eV (77%) too low, the 5 splittings on the surface 0.29 eV (31%) too low and the 3 recombinations 0.28 eV (22%) too high. In rev-vdW-DF2, 29 differences between them of over 0.2 eV (0.87 on average) were 58% off, and 86% had the right sign. So rev-vdW-DF2 missed our pass mark (0.2 eV and 25%, with differences under 50% off and 85% right in sign). RPBE met it. Trends between faces are barely tested. No measured case had a halogen, a precursor or a large ligand, or was on Mo or a silicide.", "In all 26 whole reactions that were checked against tabulated enthalpies (of metal halides, carbonyls and RuO₄), all four methods put the way from the gaseous precursor to the film too far uphill, by a mean 1.6 to 1.9 eV a molecule (47% to 57% of the mean size). Their spread doesn't show this error, and how it's shared among the steps is unknown.", "A random 162 steps were searched again on PET-MAD alone, about three times as hard and from another seed. In rev-vdW-DF2 its top was over 0.1 eV lower (about 14% of a typical barrier) in 24, and that much higher in 11. Only 10 of the lower ones were converged saddles that lead to the products, and those were at most 0.5 eV lower.", "As a test of the program alone, VASP made r²SCAN+rVV10 single points on the same structures for 1099 steps of smaller fragments without spin. Its barriers differed from our DFT code's by a mean 0.004 eV (0.6% of their mean size), and by at most 0.03."], "outcome": "The top is a saddle that was converged on DFT's forces, with a negative curvature along its mode. DFT relaxations from its two sides gave the structures before and after it. Those could stop at 0.05 eV/Å, so either may be a shelf and no true minimum. It's the highest point of a path of several stages, not all of which DFT followed.", "top_above_the_reactants_eV": {"r²SCAN+rVV10": 2.15, "optB88-vdW": 2.11, "RPBE": 2.21}, "reaction_energy_eV": {"rev-vdW-DF2": 0.85, "r²SCAN+rVV10": 1.02, "optB88-vdW": 0.88, "RPBE": 0.65, "range": "0.37 eV, 44% of their mean size (0.17 eV without RPBE)", "signs": "agree"}, "rates": {"about": "By transition-state theory, at kT/h over the highest in free energy of the top and the two sides, with no tunnelling, diffusion or count of equivalent paths. Where two fragments meet, a constant is per site, and is to be multiplied by both coverages. The adsorbate's atoms vibrate harmonically on a rigid slab, with imaginary modes and those under 50 cm⁻¹ raised to that, which understates the entropy of what is loosely bound.", "°C": [200, 300, 400], "forward": {"rev-vdW-DF2_zero_point_change_to_the_top_eV": -0.08, "rev-vdW-DF2_prefactor_over_the_top_at_300_°C_per_s": "1.3e+13", "log10_rate_constant_per_s": {"rev-vdW-DF2": [-7.9, -4.2, -1.6], "r²SCAN+rVV10": [-8.9, -5.0, -2.3], "optB88-vdW": [-8.6, -4.7, -2.0], "RPBE": [-9.6, -5.6, -2.8], "range": [1.7, 1.4, 1.2], "range_without_RPBE": [1.0, 0.8, 0.7]}}, "backward": {"rev-vdW-DF2_zero_point_change_to_the_top_eV": -0.12, "rev-vdW-DF2_prefactor_over_the_top_at_300_°C_per_s": "4.6e+11", "log10_rate_constant_per_s": {"rev-vdW-DF2": [0.2, 2.2, 3.6], "r²SCAN+rVV10": [0.9, 2.7, 4.1], "optB88-vdW": [-0.2, 1.8, 3.3], "RPBE": [-3.7, -1.0, 0.9], "range": [4.6, 3.7, 3.2], "range_without_RPBE": [1.1, 0.9, 0.8]}}}, "in_rev-vdW-DF2": {"apart": {"WOF4*": "W to 4 W; F to 1 W (×3); O to 1 W", "H*": "H to 3 W", "WOF3*": "W to 4 W; F to 1 W (×2); O to 1 W", "HF*": "F to 1 W"}, "along_the_path": {"before": {"eV_against_the_top_on_the_structures_mesh": -1.95, "parting_W1–F2_Å": 2.02, "forming_F2–H7_Å": 2.48, "bonded": "W to 4 W; F to 1 W (×3); O to 3 W; H to 3 W"}, "top": {"eV_against_the_top_on_the_structures_mesh": 0.0, "parting_W1–F2_Å": 2.18, "forming_F2–H7_Å": 1.16, "bonded": "W to 4 W; F to 1 W (×2); O to 3 W"}, "after": {"eV_against_the_top_on_the_structures_mesh": -0.06, "parting_W1–F2_Å": 2.31, "forming_F2–H7_Å": 1.0, "bonded": "W to 4 W; F to 1 W (×2); O to 3 W"}}, "at_the_top": {"bonds_to_the_slab_Å": {"W1–W(s)": [2.62, 2.8, 2.93, 3.18], "F3–W(s)": [2.13], "F4–W(s)": [2.25], "O6–W(s)": [2.07, 2.08, 2.31]}, "own_bonds_Å": {"W1–F2": 2.18, "W1–F3": 2.03, "W1–F4": 2.02, "W1–F5": 1.88, "W1–O6": 2.17, "F2–H7": 1.16}, "bader_charge_e": -1.72, "bader_charges_e": {"W1": 1.69, "F2": -0.67, "F3": -0.67, "F4": -0.66, "F5": -0.61, "O6": -1.12, "H7": 0.32}, "work_function_eV": {"clean": 5.02, "with_it": 5.18}, "d_band_centre_of_the_bonded_atoms_when_clean_eV": 0.0, "largest_move_of_a_slab_atom_Å": 0.15, "wavenumbers_cm-1": "792i 53 75 102 121 130 164 199 213 255 289 319 349 394 418 458 476 525 559 622 1003", "structure_Å": "W1 0.00 0.00 2.15; F2 -1.15 1.73 2.82; F3 1.24 1.61 2.18; F4 1.88 -0.71 2.37; F5 -1.37 -0.76 3.20; O6 0.16 -2.02 1.37; H7 -1.20 2.47 1.93; W(s) -1.81 1.53 0.03; W(s) -1.01 -1.03 -0.04; W(s) 0.95 1.61 0.06; W(s) 1.86 -1.04 0.15; W(s) 0.03 -3.64 0.08"}}, "run_times": ["a search for a fragment's poses with the learned potential PET-MAD (70 atoms): 637 s on 16 vCPUs (AMD EPYC).", "a search for a step's saddles with the learned potential PET-MAD (71 atoms): 2,276 s on 16 vCPUs (AMD EPYC).", "rev-vdW-DF2 search for a saddle and its ends in our DFT code, with the learned potential PET-MAD choosing the steps (71 atoms): 3,296 s on 16 vCPUs (AMD EPYC).", "rev-vdW-DF2 relaxation of a slab in our DFT code (64 atoms): 78 s on 16 vCPUs (Intel Xeon).", "rev-vdW-DF2 single point on a slab in our DFT code, with a search for lower electronic states, 3 runs (64 to 71 atoms): 122 to 584 s each on 16 vCPUs (AMD EPYC, Intel Xeon).", "r²SCAN+rVV10 single point on a slab in our DFT code, with a search for lower electronic states, 2 runs (64 to 71 atoms): 151 to 203 s each on 16 vCPUs (AMD EPYC).", "optB88-vdW single point on a slab in our DFT code, with a search for lower electronic states, 2 runs (64 to 71 atoms): 37 to 45 s each on 16 vCPUs (AMD EPYC).", "RPBE single point on a slab in our DFT code, with a search for lower electronic states, 2 runs (64 to 71 atoms): 29 to 94 s each on 16 vCPUs (AMD EPYC, Intel Xeon).", "searches for saddles and their ends with a learned potential, and not DFT (71 atoms): 26 s on one shared H100.", "rev-vdW-DF2 force constants of an adsorbate by finite differences in our DFT code, 2 runs (71 atoms): 487 to 533 s each on 16 vCPUs (AMD EPYC)."]}